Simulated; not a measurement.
{"formula": "MnVO4·H2O", "space_group": "C2/c", "property": "orbital make-up of the electronic states", "method": {"name": "r²SCAN+U (U = 1.7 eV on Mn and 1 eV on V), with Löwdin's projections of the states", "program": "our DFT code", "known_error": "In our tests on eleven compounds of Cr to Ni, VASP's U, which acts on other orbitals than our DFT code's, gave the d states 1 to 9 points more of the valence edge, in one made the lowest empty state another band's, and moved the d states' centre up by up to 0.4 eV and the anion's p down by up to 0.6 in the five where those were compared, while another choice of orbitals often changes a share by 10 to 60% of itself."}, "notes": ["Our DFT code projects the states on free atoms' orbitals, made orthogonal by Löwdin's method, and our own script averages over energy, so counts and shares are approximate.", "A shell's centre is the mean energy of the middle 80% of its filled states, over all its element's atoms, and its marks are the means around their 10% and 90% points. Its count includes its share of the bonds, so a formally empty shell has one too.", "What a shell has below the lowest energy that is counted, as in the 2s bands of N, O and F, is left out, so its count can be short.", "Energies are from the valence-band top, and states are counted down to −12 eV. A shell may have gaps between its marks, so its centre is a mean and needn't be a level. Weight in a distant band can pull a mark far out, and the centre too.", "The U lowers the filled states of the shell that it acts on and raises the empty ones, so these figures depend on its size.", "The shares of the highest filled and the lowest empty state are means over any states that are degenerate with them. Those within 0.3 eV can differ, since a flatter band nearby can outweigh that state.", "The rest of the states lies in shells that aren't named, such as most elements' outer s, or in no orbital, as between the atoms. Most metals' empty p shells aren't projected on, so their neighbours' counts and shares take in part of that weight.", "The remaining notes are on the crystal's structure and ground state.", "In our tests on oxides, the gap in r²SCAN with a U missed measured ones by 0.5 eV on average, and was about as often too wide as too narrow.", "r²SCAN+U can choose the wrong magnetic order, or give one to a crystal that really has none."], "caution": "The crystal's structure or ground state is in some doubt; see the notes after the results.", "values": {"filled_shells": {"Mn 3d": {"electrons_per_atom": 4.8, "centre_eV": -3.12, "lower_mark_eV": -5.0, "upper_mark_eV": -0.5}, "V 3d": {"electrons_per_atom": 2.9, "centre_eV": -3.43, "lower_mark_eV": -4.9, "upper_mark_eV": -1.9}, "O 2p": {"electrons_per_atom": 4.9, "centre_eV": -2.84, "lower_mark_eV": -5.6, "upper_mark_eV": -0.7}, "H 1s": {"electrons_per_atom": 0.3, "centre_eV": -7.26, "lower_mark_eV": -7.8, "upper_mark_eV": -4.2}}, "shares_within_0.3_eV_of_the_valence_band_top_percent": {"O 2p": 56, "Mn 3d": 39, "V 3d": 2, "the rest": 4}, "shares_within_0.3_eV_of_the_conduction_band_bottom_percent": {"Mn 3d": 43, "V 3d": 32, "O 2p": 16, "the rest": 8}, "shares_of_the_highest_filled_state_percent": {"O 2p": 56, "Mn 3d": 40, "the rest": 4}, "shares_of_the_lowest_empty_state_percent": {"Mn 3d": 44, "V 3d": 36, "O 2p": 12, "the rest": 8}}, "structure": {"cell": {"a": 7.061, "b": 8.052, "c": 7.656, "beta": 112.37}, "sites": [["Mn", "4c", 0.25, 0.25, 0], ["V", "4e", 0, 0.0699, 0.25], ["O", "4e", 0, 0.6037, 0.25], ["O", "8f", 0.0411, 0.1895, 0.0846], ["O", "8f", 0.2133, 0.0515, 0.8546], ["H", "8f", 0.0798, 0.4694, 0.7005]], "relaxed_in": "r²SCAN+U (U = 1.7 eV on Mn and 1 eV on V)", "starting_structure": "a calculated one from the Open Quantum Materials Database"}, "ground_state": {"method": "r²SCAN+U", "program": "our DFT code", "energy_above_hull_meV_per_atom": 0, "magnetic_order": "antiferromagnetic"}, "notes_on_the_results": {"notes": ["The remaining notes are on the crystal's structure and ground state.", "The electrons with a U may settle in several states, and this is the lowest that a search found in this cell."]}, "run_times": {"this_property": ["Our DFT code, r²SCAN+U single point with density of states (36 atoms, 48 k-points, 504-point k-mesh for the density of states, spin-polarised): 61 s on 16 vCPUs (AMD EPYC)."]}}